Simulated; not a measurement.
{"formula": "PbTiO3", "space_group": "R-3", "property": "relaxed structure and formation energy", "method": {"name": "r²SCAN+rVV10", "program": "dft", "known_error": "On layered crystals in our tests, it missed measured formation enthalpies by 0.08 eV per atom and volumes by 1.9% on average. Its competing phases and elements may have used any of our builds. Put on one zero, their energies agreed within 0.13 meV per atom in nine of ten, but about one magnetic run in fifty ended in another state."}, "notes": ["The values with spin–orbit coupling rest on a further run, with no atom moved. All the others leave it out. In our tests on four compounds of Pb, formation energies lay 0.12 eV per atom below measured enthalpies on average without the coupling, and 0.03 below with it.", "The hull is built from a list of measured and predicted phases of these elements, in the same method. Most of those were relaxed by a learned potential and then loosely by DFT, which in a few left the potential's cell as it was.", "In our tests the cohesive energies of 22 transition metals missed by 0.4 eV per atom on average, and a compound carries its elements' errors in proportion.", "Without spin–orbit coupling, which lowers free atoms of Tl, Pb, Bi and Po, the cohesive energy is too high.", "The formation energy is relative to fcc Pb, ω-Ti (lower in r²SCAN+rVV10 than its usual form) and O₂ molecules.", "The gap in r²SCAN+rVV10 is typically 20 to 30% too narrow, by our tests."], "caution": "Some of these results are doubtful; see the notes after them.", "values": {"formation_energy_eV_per_atom": -2.555, "energy_above_hull_meV_per_atom": 47, "cohesive_energy_eV_per_atom": 5.87, "band_gap_eV": 2.34, "gap_is_direct": false, "least_direct_gap_eV": 2.78, "density_g_per_cm3": 6.62, "volume_Å3_per_atom": 15.21, "magnetic_order": "none", "formation_energy_with_spin_orbit_eV_per_atom": -2.505, "band_gap_with_spin_orbit_eV": 2.24, "least_direct_gap_with_spin_orbit_eV": 2.51, "dimensions_of_bonding": 2, "is_polar": false, "nearest_neighbours_Å": {"Ti–O": 1.95, "Pb–O": 2.24}, "neighbours": {"Pb": "3 O at 2.24 Å [PbO₃ trigonal pyramid]", "Ti": "6 O (3 at 1.95 and 3 at 1.97 Å) [TiO₆ octahedron, angles 81 to 95°]", "O": "2 Ti at 1.95 and 1.97 Å (99° apart) and 1 Pb at 2.24 Å"}, "shortest_distances_of_other_pairs_Å": {"Ti–Ti": 2.98, "Pb–Pb": 3.66, "Pb–Ti": 3.71}, "lowest_mixture_of_other_formulas": [{"formula": "PbTi3O7", "space_group": "P2_1/m", "share_of_atoms": 0.7, "formation_energy_eV_per_atom": -3.03, "structure_is_from": "the Materials Project"}, {"formula": "Pb15TiO17", "space_group": "Pmm2", "share_of_atoms": 0.3, "formation_energy_eV_per_atom": -1.468, "structure_is_from": "the Materials Project"}], "energy_above_that_mixture_meV_per_atom": 6}, "measured": ["Measured on PbTiO3 (P4mm): density 7.9 g/cm³ (single crystal).", "Measured on PbTiO3 (macedonite, P4mm): formation enthalpy -1198.7 kJ/mol (298.15 K).", "Measured on PbTiO3 (distorted CaTiO3 type, P4mm): formation enthalpy -286.5 kcal/mol (298 K).", "Measured on PbTiO3 (P4mm): formation enthalpy -1194 kJ/mol (298 K, Kubaschewski's thermochemical tables).", "Measured on TiPbO3 (P4mm): volume 12.63 Å³/atom (diffraction).", "Measured on TiPbO3 (P4mm): volume 12.62 Å³/atom (298 K, diffraction)."], "structure": {"cell": {"a": 5.166, "c": 19.748}, "sites": [["Pb", "6c", 0, 0, 0.1128], ["Ti", "6c", 0, 0, 0.3344], ["O", "18f", 0.0005, 0.3713, 0.9456]], "relaxed_in": "r²SCAN+rVV10", "before_relaxation": {"source": "a calculated one from the Open Quantum Materials Database", "space_group": "R-3", "cell": {"a": 5.359, "c": 16.622}, "sites": [["Pb", "6c", 0, 0, 0.1289], ["Ti", "6c", 0, 0, 0.3429], ["O", "18f", 0.0057, 0.4004, 0.9328]]}}, "notes_on_the_results": {"notes": ["DFT reaches this structure both by itself and after a learned potential has taken the relaxation's first steps. No distortion of lower symmetry was looked for, except any that an order of spins or orbitals brings, so the crystal may be unstable against one.", "The crystal's relaxation moved far from the starting structure.", "Through its 3 O, Pb shares corners with 6 Ti. Through its 6 O, Ti shares edges with 3 Ti, and corners with 6 Pb.", "The strongest bonds, judged by their lengths, form layers, and the shortest contact between those is Pb–Pb at 3.66 Å.", "The crystal lies 47 meV per atom above another structure of this formula, a measured one (COD 2107521) in space group P4mm. That structure has a formation energy of −2.602 eV per atom and 12.7 Å³ per atom, and is listed with 5 atoms in its primitive cell. On its own mesh of k-points, that structure's gap is 2.2 eV in r²SCAN+rVV10.", "No moments survive from a start with parallel spins.", "The band gap is indirect, from Γ to a point near k = (0.56, −0.17, 0.07). The least direct gap lies at Γ. Here k is in the reciprocal axes of the conventional cell."]}, "run_times": {"relaxation_and_ground_state": ["The learned potential PET-MAD, first guess at the structure, which DFT may not use (10 atoms): 16 s on 4 vCPUs (AMD EPYC).", "r²SCAN+rVV10 single point, 3 runs (10 atoms): from 3 s (49 k-points) to 7 s (81 k-points, spin-polarised) on 4 vCPUs (Intel Xeon), summing to 16 s.", "r²SCAN+rVV10 relaxation, 2 runs (10 atoms): 3 s (245 k-points, 2 steps) and 5 s (81 k-points, 9 steps) on 16 vCPUs (AMD EPYC).", "r²SCAN+rVV10 relaxation, 2 runs (10 atoms): 5 s (49 k-points, 2 steps) and 9 s (50 k-points, 9 steps) on 4 vCPUs (Intel Xeon).", "r²SCAN+rVV10 single point with band energies, 3 runs (10 atoms, 81 k-points): from 6 s (bands at 30 k-points) to 11 s (bands at 32 k-points) on 4 vCPUs (Intel Xeon), summing to 26 s.", "r²SCAN+rVV10+SOC single point with band energies (10 atoms, 49 k-points, bands at 11 k-points): 4 s on 16 vCPUs (Intel Xeon).", "Together these used 8.0 vCPU-minutes."]}}